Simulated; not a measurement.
{"material": "amorphous Al₅₄Na₂₅P₁₁Si₁₀ oxide", "family": "silicate glasses and oxynitrides", "design": {"base": "Al", "second": "Si", "second_percent": 10, "third": "P", "third_percent": 11, "fourth": "Na", "fourth_percent": 25, "nitrogen": 0}, "nominal_atomic_percent": {"Al": 22.41, "Na": 10.37, "O": 58.51, "P": 4.56, "Si": 4.15}, "method": "One cell of this glass, which learned potentials quenched from the melt and DFT then relaxed. One cell's values scatter about the glass's. Springs kept the hot anions from pairing. So fast a quench leaves more disorder than a real glass has, and the composition may really crystallise or unmix. VASP then calculated the cells in r²SCAN+rVV10 at one k-point, without spin. A cell counts as relaxed if no force is over 0.15 eV/Å. A learned potential proposes how the ions follow a strain or a field, and directions in which it slides are pinned. That can leave one cell's modulus a fifth too high. The moduli are Voigt's averages, an upper bound. Neighbours are counted within 1.32 times the cation's usual distance to its three nearest anions, and their means are over the cations. The mean bond length averages each kind of bond's median. The formation energy is from the elements' crystals and molecules, whose runs had their own cutoff and k-meshes, with no correction. The electrons' responses are plain r²SCAN's. The spectrum is of independent electrons on a finer mesh, with the empty bands raised by HSE06's shift. Tauc's line is fitted where α is 30,000 to 200,000 per cm, and no gap is given where it ends well below the cells' lowest transitions. The index is at 633 nm, from ε∞ in a finite field, with that spectrum's dispersion.", "check_against_measurements": {"summary": "Against measurements on dense films and bulk glasses of oxides and oxynitrides, this method's mean error, and its root-mean-square error in a change, were: density 1% low and 5% (45 cases); Young's modulus 18% low and 21% (29 cases); index 1% high and 3% (34 cases); dielectric constant κ 3% low and 37% (76 cases); Tauc gap 13% low and 23% (31 cases, and 1 with no value). Over amorphous materials of all sorts, they were 1% high and 2% for 50 bond lengths, and 1% high and 13% for 53 coordination numbers. No formation energy or thermal conductivity was compared.", "properties": {"density": {"bar": "met", "least_change_taken_as_resolved": "12%"}, "Young's modulus": {"bar": "missed, with an error in a change of 21% (23% among films), against a bar of 11% and 64% for predicting no change", "least_change_taken_as_resolved": "26%"}, "refractive index": {"bar": "missed, with an error in a change of 4.1% among films, against a bar of 3.5% and 19% for predicting no change", "least_change_taken_as_resolved": "7%"}, "dielectric constant κ": {"bar": "missed, with an error in a change of 37% (45% among films), against a bar of 15% and 90% for predicting no change", "least_change_taken_as_resolved": "45%"}, "Tauc gap": {"bar": "missed, with an error in a change of 23%, against a bar of 9% and 39% for predicting no change", "least_change_taken_as_resolved": "26%"}, "mean bond length": {"bar": "missed, with an error in a change of 2.7% among films, against a bar of 2% and 22% for predicting no change", "least_change_taken_as_resolved": "4%"}, "mean coordination number": {"bar": "missed, with an error in a change of 13% (15% among films), against a bar of 10% and 69% for predicting no change", "least_change_taken_as_resolved": "17%"}}}, "atoms_in_the_cell": {"Al": 23, "Na": 11, "O": 60, "P": 4, "Si": 5}, "density_g_per_cm3": 2.703, "youngs_modulus_gpa": 81.896, "mean_coordination": 4.767, "mean_bond_length_angstrom": 1.974, "formation_energy_ev_per_atom": -2.939, "static_dielectric_constant": 7.236, "refractive_index": 1.563, "tauc_gap_ev": 5.8, "bulk_modulus_gpa": 52.893, "shear_modulus_gpa": 32.971, "electronic_dielectric_constant": 2.411, "hse06_gap_between_levels_at_gamma_ev": 5.207, "failures": [], "structure_from_the_learned_potential": {"cubic_cell_side_angstrom": 10.924, "positions_angstrom": {"Al": [[4.832, 0.65, 9.818], [2.6, 3.393, 4.406], [10.317, 8.449, 1.583], [10.442, 5.821, 7.409], [2.097, 7.163, 2.831], [6.693, 5.974, 8.619], [2.063, 1.547, 9.94], [4.603, 4.11, 6.721], [1.303, 5.648, 5.491], [4.253, 3.777, 9.997], [2.08, 4.235, 8.448], [7.863, 0.401, 10.857], [4.564, 8.291, 9.391], [2.452, 6.279, 10.827], [9.399, 3.062, 1.321], [10.727, 0.742, 1.348], [6.372, 0.103, 6.87], [10.226, 3.093, 9.228], [8.099, 3.518, 4.033], [2.71, 0.74, 5.012], [10.899, 2.77, 4.068], [7.596, 8.762, 2.326], [5.664, 9.567, 0.99]], "Na": [[2.811, 1.301, 2.042], [4.31, 6.66, 4.89], [0.645, 8.914, 6.91], [6.652, 5.912, 1.679], [5.881, 2.245, 1.566], [9.778, 5.865, 0.446], [8.805, 0.16, 4.96], [2.307, 9.532, 0.164], [9.797, 6.187, 3.687], [8.367, 3.139, 6.925], [8.164, 8.463, 8.244]], "O": [[5.719, 5.504, 6.966], [10.046, 1.409, 8.509], [0.824, 6.547, 10.239], [10.046, 4.269, 7.968], [8.174, 3.018, 9.244], [3.217, 8.408, 2.404], [7.897, 5.478, 9.934], [4.707, 10.554, 2.111], [3.114, 3.545, 2.676], [10.612, 6.356, 5.768], [2.88, 0.165, 9.172], [5.787, 2.942, 6.231], [10.251, 7.284, 8.432], [10.231, 3.718, 10.877], [6.663, 9.341, 6.528], [3.817, 8.91, 7.911], [6.076, 0.581, 5.234], [8.959, 4.156, 2.663], [3.761, 3.64, 8.16], [2.664, 10.908, 6.539], [8.871, 7.64, 2.147], [1.487, 1.92, 4.644], [7.715, 4.821, 5.138], [2.764, 10.519, 3.767], [3.977, 1.986, 4.6], [6.065, 8.086, 1.804], [0.951, 4.261, 4.379], [4.921, 9.819, 10.342], [10.062, 8.261, 10.723], [7.534, 9.372, 3.98], [9.128, 1.337, 0.713], [2.793, 4.812, 9.993], [9.329, 2.5, 4.82], [4.892, 9.019, 4.438], [7.398, 10.085, 1.097], [6.326, 1.158, 10.537], [3.342, 4.473, 5.564], [1.422, 5.399, 7.32], [10.54, 10.096, 1.993], [1.214, 2.806, 9.05], [0.588, 7.307, 2.059], [5.971, 4.234, 9.491], [1.276, 0.855, 0.389], [7.969, 6.301, 7.339], [7.862, 0.902, 7.343], [7.464, 3.628, 0.665], [4.631, 4.281, 0.836], [6.55, 2.669, 3.7], [6.584, 7.179, 5.102], [1.074, 8.899, 9.216], [9.706, 10.185, 7.185], [8.497, 10.543, 9.375], [2.163, 6.791, 4.499], [2.74, 5.792, 1.657], [3.791, 2.073, 10.411], [4.814, 5.399, 3.056], [6.026, 7.439, 9.13], [5.0, 0.362, 7.974], [10.749, 2.194, 2.4], [3.458, 7.574, 10.478]], "P": [[9.103, 0.291, 8.105], [7.447, 3.998, 10.119], [0.142, 7.817, 9.64], [3.884, 4.756, 2.092]], "Si": [[6.424, 8.824, 5.011], [5.615, 2.072, 4.889], [3.947, 9.584, 3.202], [7.07, 5.952, 6.04], [3.502, 10.461, 7.808]]}}, "structure_relaxed_by_dft": {"cubic_cell_side_angstrom": 10.882, "positions_angstrom": {"Al": [[4.81, 0.653, 9.747], [2.593, 3.423, 4.443], [10.341, 8.502, 1.632], [9.817, 5.961, 7.447], [2.071, 7.103, 2.887], [6.638, 5.903, 8.641], [2.026, 1.525, 9.902], [4.662, 3.971, 6.746], [1.145, 5.697, 5.616], [4.238, 3.724, 10.005], [2.131, 4.22, 8.398], [7.842, 0.436, 10.804], [4.538, 8.253, 9.333], [2.435, 6.256, 10.787], [9.405, 3.083, 1.315], [10.676, 0.741, 1.415], [6.359, 0.123, 6.799], [10.214, 3.129, 9.148], [8.084, 3.509, 3.99], [2.694, 0.732, 4.956], [10.872, 2.786, 4.075], [7.572, 8.707, 2.243], [5.622, 9.529, 0.958]], "Na": [[2.807, 1.328, 2.004], [4.189, 6.598, 5.018], [0.616, 8.741, 6.614], [6.593, 5.858, 1.674], [5.835, 2.2, 1.559], [9.755, 5.891, 0.474], [8.799, 0.09, 4.792], [2.175, 9.496, 10.854], [9.79, 6.225, 3.652], [8.376, 3.035, 6.871], [7.995, 8.514, 8.275]], "O": [[5.775, 5.379, 7.021], [10.034, 1.443, 8.409], [0.803, 6.555, 10.233], [10.003, 4.328, 7.898], [8.154, 2.994, 9.195], [3.202, 8.314, 2.419], [7.887, 5.434, 9.896], [4.666, 10.499, 2.084], [3.07, 3.553, 2.707], [10.456, 6.479, 5.911], [2.849, 0.157, 9.108], [5.853, 2.811, 6.232], [9.935, 7.266, 8.678], [10.19, 3.738, 10.804], [6.635, 9.302, 6.492], [3.845, 8.862, 7.838], [6.154, 0.536, 5.123], [8.957, 4.19, 2.648], [3.802, 3.522, 8.179], [2.644, 10.845, 6.472], [8.857, 7.618, 1.952], [1.496, 1.947, 4.636], [7.734, 4.794, 5.135], [2.691, 10.467, 3.708], [4.001, 1.909, 4.548], [6.039, 8.035, 1.73], [0.916, 4.292, 4.479], [4.917, 9.787, 10.257], [10.465, 8.623, 10.732], [7.522, 9.206, 3.935], [9.098, 1.349, 0.751], [2.816, 4.798, 9.958], [9.287, 2.467, 4.771], [4.849, 8.994, 4.42], [7.35, 10.075, 1.075], [6.305, 1.182, 10.45], [3.548, 4.376, 5.505], [1.657, 5.376, 7.252], [10.413, 10.123, 2.218], [1.219, 2.816, 9.015], [0.55, 7.284, 2.157], [5.954, 4.205, 9.515], [1.223, 0.793, 0.377], [7.97, 6.279, 7.314], [7.855, 0.87, 7.306], [7.458, 3.589, 0.682], [4.606, 4.25, 0.878], [6.526, 2.697, 3.651], [6.471, 7.109, 5.135], [1.155, 8.658, 8.799], [9.713, 10.128, 7.152], [8.526, 10.536, 9.349], [2.05, 6.781, 4.573], [2.693, 5.765, 1.66], [3.746, 2.025, 10.428], [4.754, 5.441, 3.064], [6.008, 7.4, 9.09], [4.972, 0.369, 7.899], [10.761, 2.245, 2.387], [3.423, 7.569, 10.431]], "P": [[9.113, 0.29, 8.05], [7.442, 3.952, 10.1], [0.195, 7.824, 9.562], [3.845, 4.752, 2.115]], "Si": [[6.376, 8.764, 4.982], [5.629, 2.024, 4.831], [3.896, 9.535, 3.175], [7.025, 5.891, 6.021], [3.478, 10.403, 7.742]]}}, "run_times": ["melt and quench on the learned potential PET-MAD-S 1.6 (with VASP's single points, to correct its pressure), 6 runs (100 to 103 atoms): 6,574 to 7,726 s each on 4 vCPUs (AMD EPYC).", "r²SCAN+rVV10 relaxation in VASP, 6 runs (100 to 103 atoms): 414 to 1,843 s each on 16 vCPUs (AMD EPYC, Intel Xeon).", "r²SCAN response to a field in VASP, 4 runs (101 to 103 atoms): 1,220 to 1,717 s each on 16 vCPUs (AMD EPYC).", "r²SCAN response to a field in VASP (again, by damped steps, as the Born charges had missed their sum rule) (102 atoms): 2,343 s on 16 vCPUs (AMD EPYC).", "r²SCAN+rVV10 force constants in VASP, 4 runs (101 to 103 atoms): 859 to 2,131 s each on 16 vCPUs (AMD EPYC, Intel Xeon).", "r²SCAN+rVV10 elastic constants in VASP, 6 runs (100 to 103 atoms): 1,341 to 2,232 s each on 16 vCPUs (AMD EPYC, Intel Xeon).", "HSE06 levels in VASP, 4 runs (101 to 103 atoms): 95 to 167 s each on 16 vCPUs (AMD EPYC, Intel Xeon).", "r²SCAN optical spectrum in VASP, 4 runs (101 to 103 atoms): 501 to 648 s each on 16 vCPUs (AMD EPYC, Intel Xeon)."]}